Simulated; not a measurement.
{"material": "amorphous SiO₂/largely crystalline HfO₂ with an oxide layer of 75% Ge and 25% Pa", "family": "dipole layers between amorphous silica and largely crystalline hafnia", "design": {"dopant": "Pa", "codopant": "Ge", "share": 75}, "added_cations_1e14_per_cm2": {"Ge": 5.44, "Pa": 1.81}, "method": "Learned potentials made this structure. NEP89 quenched the two films, and PET-MAD relaxed them, and then, with every mass set to 25 u, melted the middle of the stack at 5000 K, held it at 3200 K for 4.5 ps, cooled it to 1400 K in 9 ps and then to 100 K, and relaxed it. r²SCAN at 500 eV (PAW, Γ point, dipole correction) then relaxed it for up to 12 steps, towards 0.12 eV/Å. Atoms tagged 0 stayed where the potentials put them, and those tagged 2 moved as one body. The undoped stacks' and crystalline oxides' values were calculated beforehand in the DFT code, with the same PAW files. A threshold shift is the vacuum step of a blank, which is the same stack with a layer of HfO₂, less this stack's.", "check_against_measurements": "This method missed its check: for six elements, differences between mean shifts were 0.32 V off, where 0.25 was allowed and predicting no change gives 0.44. That supports a large change's direction, and not its size. The other quantities are unchecked. No measured shift was compared for Ge. No measured shift was compared for Pa.", "limits": "There is no silicon channel, gate metal or fixed charge, and the layer was put at the interface by hand. The potentials have no explicit long-range electrostatics. PET-MAD's energies favour large dipoles more than r²SCAN's do, so it probably exaggerates differences between layers. The slab's free faces can set its gap. The melt's height is fixed by an assumed volume for each oxide, which the added thickness mostly repeats.", "note": "This is one small glass. Its step scatters from glass to glass by 0.6 to 1.2 V, depending on the layer, so only the mean of many is a prediction. A state's shares are as the DFT code divides it among the atoms, and another division would give other shares.", "zero_of_the_shifts": "The blank only adds HfO₂ to HfO₂, which should shift nothing, yet its vacuum step lies 0.26 ± 0.05 V from that of the stack with no layer, for an unknown cause. So the zero of these shifts is unsure by about that much, and those from the blank were mostly more negative than the measured ones. This layer's mean shift is negative from the blank and positive from the stack with no layer, so the calculation doesn't show which way it moves a threshold.", "threshold_shift_of_all_cells_V": {"mean": -0.126, "standard_error": 0.066, "cells": 125, "mean_from_the_stack_with_no_layer": 0.135}, "r2SCAN": {"vacuum_step_hafnia_less_silica_eV": -0.105, "slab_gap_eV": 2.156, "highest_filled_state_shares": {"O": 0.96, "Si": 0.0, "Hf": 0.04, "Pa": 0.0, "Ge": 0.0}, "lowest_empty_state_shares": {"O": 0.08, "Si": 0.0, "Hf": 0.0, "Pa": 0.91, "Ge": 0.0}, "threshold_shift_V": -0.442, "largest_force_left_eV_per_angstrom": 0.079, "dopants": {"Ge": {"effective_coordination_number": 4.21, "oxygen_bond_angstrom": 1.77, "share_of_its_oxygens_on_Si": 0.33, "share_of_its_oxygens_on_Hf": 0.54}, "Pa": {"effective_coordination_number": 4.09, "oxygen_bond_angstrom": 2.103, "share_of_its_oxygens_on_Si": 0.22, "share_of_its_oxygens_on_Hf": 0.44}}, "Si_O_Si_bridges": 40, "oxygens_on_one_Si": 16, "O_O_bonds": 0}, "structure_from_the_learned_potentials": {"cell_angstrom": [10.5, 10.5, 29.0], "elements": "O O Si Si O O O O O Si O O O Si Si Si O O Si O Si O O Si O Si O Si O O O O O O O Si Si O Si O Si Si Si O O O Si Si O Si O O O O Si O O Si O O O O O O Si O O O O O Si O Hf O O O O Hf Hf Hf O O O O O Hf O Hf O Hf O O O O Hf Hf O O Hf O O O Hf Hf Hf O O O O Hf O O Hf O O Hf Hf O O O O O O O O Hf O Hf O O O O Hf O O O Hf Hf O Hf O O Hf O Pa Ge O Ge O O Ge O O Ge Ge O O O O O Ge O O Pa O O O O O", "tags": "0101110001010011111010110011101101100000001000010100000110111011010100112212122211112121211122221212111212221122211211221221111211121221222112121111111111111111111111111", "positions_angstrom": [[4.548, 9.423, 6.129], [9.838, 3.474, 9.211], [1.286, 8.733, 8.738], [0.789, 2.78, 9.467], [1.943, 8.807, 14.514], [3.833, 0.081, 9.918], [8.358, 1.677, 8.299], [8.595, 7.397, 7.593], [8.01, 4.345, 7.404], [4.41, 6.648, 10.11], [7.079, 8.586, 5.64], [1.17, 2.026, 10.867], [4.397, 6.359, 8.516], [4.321, 5.8, 7.02], [5.837, 8.857, 13.252], [10.366, 6.176, 16.888], [9.07, 8.948, 9.762], [8.385, 5.612, 12.323], [9.553, 6.322, 11.444], [0.946, 1.65, 8.281], [9.363, 7.524, 8.978], [2.76, 8.645, 8.051], [5.972, 1.453, 9.544], [5.829, 4.257, 14.668], [8.089, 6.135, 5.413], [7.242, 4.876, 6.06], [6.939, 7.779, 12.719], [4.348, 1.559, 9.558], [5.416, 9.942, 12.105], [6.336, 0.711, 5.157], [3.006, 6.11, 10.72], [2.78, 9.757, 12.167], [6.229, 2.314, 7.197], [0.316, 2.69, 17.24], [2.346, 4.043, 12.178], [0.662, 1.818, 6.671], [0.393, 9.435, 6.064], [3.767, 2.085, 8.131], [6.037, 2.273, 5.599], [2.039, 2.406, 6.095], [8.977, 3.139, 7.868], [6.831, 1.205, 8.197], [2.502, 2.473, 11.724], [0.237, 0.528, 5.765], [6.647, 10.227, 7.576], [4.456, 2.57, 5.458], [3.451, 2.866, 6.714], [10.117, 9.22, 11.003], [1.895, 8.942, 5.622], [1.866, 5.023, 10.932], [9.952, 2.892, 6.586], [6.951, 3.549, 5.088], [3.434, 4.455, 6.996], [9.718, 8.455, 5.47], [8.378, 7.651, 6.005], [3.837, 2.464, 10.798], [1.766, 4.102, 9.581], [3.227, 8.516, 6.477], [9.759, 10.49, 11.956], [0.416, 5.474, 11.444], [7.366, 4.122, 15.118], [3.613, 6.975, 6.149], [2.478, 6.146, 13.912], [4.35, 8.204, 10.478], [6.135, 9.835, 6.079], [8.868, 6.354, 9.965], [0.512, 7.299, 8.915], [10.03, 7.834, 11.871], [0.296, 9.447, 7.677], [5.799, 5.492, 6.454], [4.079, 9.616, 11.195], [1.058, 9.426, 10.201], [1.497, 10.333, 22.383], [5.332, 8.587, 21.903], [7.018, 7.485, 17.164], [0.128, 10.336, 23.855], [8.125, 2.655, 17.524], [9.334, 1.582, 23.483], [1.496, 6.833, 22.381], [9.334, 8.581, 23.485], [5.773, 5.011, 13.224], [1.406, 9.857, 20.048], [1.656, 6.784, 20.289], [4.156, 10.309, 20.03], [5.377, 6.836, 23.862], [4.821, 6.39, 17.281], [8.189, 10.332, 23.911], [4.62, 1.881, 19.864], [2.609, 1.583, 22.099], [7.957, 6.439, 18.695], [4.345, 10.4, 17.308], [0.286, 3.759, 14.646], [0.129, 6.835, 23.856], [8.188, 3.333, 23.91], [4.081, 8.581, 23.486], [6.745, 6.833, 22.388], [1.3, 8.441, 17.829], [0.082, 5.088, 21.898], [9.861, 3.163, 18.999], [7.857, 1.583, 22.099], [1.677, 0.188, 16.92], [6.802, 10.295, 20.083], [9.02, 3.265, 15.68], [1.496, 3.333, 22.382], [5.497, 8.773, 19.904], [8.188, 6.832, 23.912], [5.377, 10.334, 23.86], [7.858, 5.084, 22.098], [9.282, 9.342, 14.524], [2.788, 9.79, 18.534], [7.859, 8.582, 22.099], [5.377, 3.334, 23.862], [4.081, 5.082, 23.488], [3.882, 0.118, 14.682], [3.457, 5.313, 18.14], [4.082, 1.581, 23.488], [7.853, 8.97, 16.008], [6.72, 7.079, 20.128], [0.082, 8.587, 21.899], [5.331, 5.087, 21.904], [4.217, 7.993, 18.64], [0.128, 3.334, 23.854], [2.936, 3.334, 23.91], [8.385, 4.49, 19.331], [2.752, 1.52, 18.76], [8.321, 10.499, 18.72], [5.444, 2.404, 17.942], [6.746, 10.332, 22.388], [2.932, 2.617, 16.11], [10.098, 6.473, 18.506], [6.451, 2.93, 20.144], [2.937, 10.332, 23.91], [0.34, 8.204, 19.649], [0.082, 1.588, 21.897], [2.61, 8.583, 22.095], [3.892, 7.632, 16.074], [9.333, 5.082, 23.484], [6.745, 3.333, 22.388], [5.33, 1.588, 21.904], [2.586, 4.979, 19.829], [9.27, 5.009, 16.723], [2.936, 6.832, 23.909], [0.502, 9.254, 16.024], [2.609, 5.083, 22.097], [5.177, 1.099, 16.011], [9.666, 0.336, 13.683], [5.776, 6.017, 10.735], [6.688, 6.101, 12.235], [9.41, 10.026, 17.001], [1.311, 5.645, 16.396], [1.881, 1.883, 17.295], [3.702, 3.477, 20.405], [6.388, 5.152, 18.015], [2.45, 0.053, 13.703], [6.85, 3.51, 18.524], [8.881, 8.614, 19.241], [5.274, 2.719, 14.608], [6.436, 9.516, 14.621], [6.98, 10.395, 17.118], [4.524, 7.916, 13.406], [3.228, 7.604, 14.505], [2.575, 1.787, 13.157], [1.063, 3.742, 19.842], [2.182, 4.332, 14.885], [4.77, 5.073, 15.62], [8.808, 1.661, 14.375], [9.427, 1.368, 19.518], [9.855, 7.516, 16.108], [0.807, 0.422, 14.407]]}, "structure_after_r2SCAN": {"cell_angstrom": [10.5, 10.5, 29.0], "elements": "O O Si Si O O O O O Si O O O Si Si Si O O Si O Si O O Si O Si O Si O O O O O O O Si Si O Si O Si Si Si O O O Si Si O Si O O O O Si O O Si O O O O O O Si O O O O O Si O Hf O O O O Hf Hf Hf O O O O O Hf O Hf O Hf O O O O Hf Hf O O Hf O O O Hf Hf Hf O O O O Hf O O Hf O O Hf Hf O O O O O O O O Hf O Hf O O O O Hf O O O Hf Hf O Hf O O Hf O Pa Ge O Ge O O Ge O O Ge Ge O O O O O Ge O O Pa O O O O O", "tags": "0101110001010011111010110011101101100000001000010100000110111011010100112212122211112121211122221212111212221122211211221221111211121221222112121111111111111111111111111", "positions_angstrom": [[4.548, 9.423, 6.129], [9.841, 3.468, 9.21], [1.286, 8.733, 8.738], [0.77, 2.74, 9.484], [2.058, 8.52, 14.433], [3.968, -0.042, 9.858], [8.358, 1.677, 8.299], [8.595, 7.397, 7.593], [8.01, 4.345, 7.404], [4.468, 6.532, 10.119], [7.079, 8.586, 5.64], [1.096, 1.94, 10.87], [4.397, 6.359, 8.516], [4.321, 5.8, 7.02], [5.9, 8.624, 13.217], [10.517, 5.779, 16.867], [9.055, 8.878, 9.775], [8.463, 5.425, 12.26], [9.603, 6.201, 11.405], [0.946, 1.65, 8.281], [9.364, 7.473, 8.98], [2.76, 8.645, 8.051], [5.98, 1.477, 9.54], [5.99, 3.934, 14.57], [8.089, 6.135, 5.413], [7.242, 4.876, 6.06], [6.993, 7.526, 12.708], [4.352, 1.488, 9.537], [5.523, 9.752, 12.09], [6.336, 0.711, 5.157], [3.106, 5.944, 10.771], [2.862, 9.675, 12.095], [6.229, 2.314, 7.197], [0.412, 2.245, 17.099], [2.341, 3.871, 12.191], [0.662, 1.818, 6.671], [0.393, 9.435, 6.064], [3.767, 2.085, 8.131], [6.037, 2.273, 5.599], [2.039, 2.406, 6.095], [8.977, 3.139, 7.868], [6.831, 1.205, 8.197], [2.444, 2.298, 11.733], [0.237, 0.528, 5.765], [6.647, 10.227, 7.576], [4.456, 2.57, 5.458], [3.451, 2.866, 6.714], [10.127, 9.12, 10.995], [1.895, 8.942, 5.622], [1.931, 4.898, 10.96], [9.952, 2.892, 6.586], [6.951, 3.549, 5.088], [3.434, 4.455, 6.996], [9.718, 8.455, 5.47], [8.378, 7.651, 6.005], [3.777, 2.293, 10.811], [1.806, 4.005, 9.594], [3.227, 8.516, 6.477], [9.76, 10.351, 11.974], [0.482, 5.383, 11.417], [7.543, 3.942, 14.992], [3.613, 6.975, 6.149], [2.598, 5.82, 13.918], [4.394, 8.082, 10.471], [6.135, 9.835, 6.079], [8.906, 6.262, 9.931], [0.512, 7.299, 8.915], [10.071, 7.715, 11.829], [0.296, 9.447, 7.677], [5.799, 5.492, 6.454], [4.18, 9.507, 11.163], [1.055, 9.405, 10.201], [1.68, 9.812, 22.307], [5.515, 8.066, 21.828], [7.135, 7.056, 17.072], [0.312, 9.816, 23.78], [8.208, 2.283, 17.377], [9.517, 1.062, 23.408], [1.679, 6.312, 22.306], [9.517, 8.06, 23.41], [5.879, 4.676, 13.108], [1.608, 9.384, 19.978], [1.831, 6.3, 20.212], [4.331, 9.837, 19.917], [5.56, 6.315, 23.786], [4.955, 5.985, 17.196], [8.372, 9.812, 23.836], [4.759, 1.406, 19.808], [2.792, 1.062, 22.024], [8.101, 5.986, 18.586], [4.458, 10.024, 17.164], [0.372, 3.45, 14.572], [0.313, 6.315, 23.781], [8.372, 2.813, 23.835], [4.264, 8.061, 23.411], [6.929, 6.312, 22.312], [1.438, 8.021, 17.741], [0.265, 4.568, 21.823], [9.968, 2.786, 18.843], [8.04, 1.062, 22.024], [1.804, -0.218, 16.839], [6.973, 9.801, 20.026], [9.12, 2.949, 15.589], [1.68, 2.812, 22.307], [5.661, 8.294, 19.838], [8.371, 6.311, 23.837], [5.56, 9.814, 23.785], [8.041, 4.563, 22.023], [9.36, 8.957, 14.454], [2.951, 9.348, 18.428], [8.043, 8.062, 22.024], [5.561, 2.814, 23.786], [4.264, 4.562, 23.412], [3.962, -0.076, 14.604], [3.648, 4.881, 18.085], [4.265, 1.061, 23.413], [7.958, 8.57, 15.955], [6.886, 6.606, 20.031], [0.265, 8.066, 21.824], [5.514, 4.567, 21.829], [4.376, 7.566, 18.542], [0.312, 2.814, 23.779], [3.119, 2.813, 23.835], [8.473, 4.067, 19.259], [2.895, 1.072, 18.671], [8.48, 10.071, 18.678], [5.551, 1.986, 17.861], [6.929, 9.811, 22.313], [3.005, 2.3, 16.055], [10.256, 6.064, 18.476], [6.597, 2.442, 20.056], [3.12, 9.812, 23.835], [0.518, 7.747, 19.621], [0.265, 1.067, 21.822], [2.793, 8.062, 22.02], [4.009, 7.262, 16.004], [9.516, 4.562, 23.409], [6.928, 2.813, 22.312], [5.513, 1.068, 21.828], [2.753, 4.501, 19.756], [9.407, 4.61, 16.762], [3.119, 6.312, 23.834], [0.618, 8.847, 15.988], [2.792, 4.562, 22.022], [5.377, 0.705, 15.945], [9.699, 0.01, 13.716], [5.837, 5.868, 10.686], [6.754, 5.857, 12.188], [9.515, 9.61, 16.92], [1.446, 5.224, 16.354], [1.996, 1.481, 17.23], [3.817, 2.967, 20.364], [6.511, 4.722, 17.896], [2.5, -0.168, 13.688], [6.954, 3.084, 18.449], [9.081, 8.214, 19.175], [5.532, 2.365, 14.586], [6.503, 9.241, 14.605], [7.1, 9.96, 17.104], [4.57, 7.7, 13.319], [3.328, 7.305, 14.451], [2.528, 1.612, 13.169], [1.209, 3.32, 19.598], [2.292, 3.971, 14.811], [4.883, 4.714, 15.496], [8.806, 1.296, 14.416], [9.569, 0.994, 19.393], [9.985, 7.094, 16.055], [0.85, 0.108, 14.396]]}, "run_times": ["melt and quench of 2 cells with the learned potential PET-MAD, 64 runs (169 atoms): 3,075 to 6,263 s each on 4 vCPUs (AMD EPYC, Intel Xeon).", "r²SCAN relaxation, 128 runs (169 atoms): 196 to 2,552 s each on 16 vCPUs (AMD EPYC, Intel Xeon).", "HSE06 single point, 4 runs (169 atoms): 433 to 587 s each on 16 vCPUs (AMD EPYC)."]}